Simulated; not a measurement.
{"formula": "Sr3ZrF10", "space_group": "Cmcm", "property": "refractive index and optical absorption", "method": {"name": "r²SCAN by independent particles, moved to HSE06's gap, without excitons, local fields, phonons or spin–orbit coupling", "program": "dft", "known_error": "In our tests on 54 crystals with direct gaps over 1.2 eV, it missed the refractive index measured below the gap by 3% on average, while Abbe numbers were about a quarter too high, and absorption near the edge was often only half the measured."}, "notes": ["The onsets rest on HSE06's gap, which is too narrow in such halides, and leave out excitons, which lower a real edge and so take back part of that error. In our tests on five, that gap lay from 1.5 eV under the measured edge of absorption to 0.3 above it.", "Coordinates of k are in the reciprocal axes of the conventional cell.", "The remaining notes are on the crystal's structure and ground state.", "The gap of a halide in r²SCAN is typically 25 to 35% too narrow, by our tests."], "values": {"refractive_index_at_long_wavelengths": 1.52, "electronic_permittivity": 2.32, "refractive_index_at_589_nm": 1.53, "refractive_index_at_589_nm_by_polarisation": {"along a": 1.53, "along b": 1.52, "along c": 1.54}, "birefringence_at_long_wavelengths": 0.024, "birefringence_at_589_nm": 0.025, "abbe_number": 97, "onset_of_direct_absorption_at_1_per_μm_eV": 8.33, "onset_above_band_gap_eV": 0.11, "onset_of_direct_absorption_at_10_per_μm_eV": 9.61, "direct_absorption_at_589_nm_per_μm": 0, "efficiency_of_an_ideal_solar_cell_0.5_μm_thick_by_direct_absorption_percent": 0.0}, "structure": {"cell": {"a": 10.435, "b": 12.661, "c": 5.857}, "sites": [["Sr", "4c", 0, 0.1083, 0.25], ["Sr", "8g", 0.2162, 0.3911, 0.25], ["Zr", "4c", 0, 0.6822, 0.25], ["F", "8e", 0.1367, 0, 0], ["F", "8f", 0, 0.3989, 0.0486], ["F", "8g", 0.1693, 0.5924, 0.25], ["F", "16h", 0.1222, 0.2248, 0.5304]], "relaxed_in": "r²SCAN", "starting_structure": "a guess, made by putting other elements into another crystal's structure, and relaxing or resizing it with learned potentials"}, "ground_state": {"method": "r²SCAN", "program": "dft", "energy_above_hull_meV_per_atom": 2, "magnetic_order": "none"}, "notes_on_the_results": {"notes": ["Every transition is moved up by 1.57 eV, which makes the least direct gap 8.22 eV, as in HSE06. That is also its band gap.", "The transition across r²SCAN's least direct gap, at the zone-boundary point k = (0, 1, 0), is forbidden or nearly so: its Kane energy 2|p|²/m is under 0.01 eV. The first transition at that point whose mean Kane energy is 1 eV or more lies 1.94 eV higher.", "Some polarisation reaches 1 per μm at 8.30 eV, and at 8.54 eV all of them do, a spread of 0.24 eV. By axis, it is first reached at 8.54 eV along a, 8.49 eV along b and 8.30 eV along c.", "Up to 15 eV, the mean ε₂, smoothed, has a peak of 3.6 at 12.1 eV."]}, "run_times": {"this_property": ["HSE06 single point (28 atoms, 16 k-points): 19 s on 16 vCPUs (AMD EPYC).", "r²SCAN single point with independent-particle optics, 2 runs (28 atoms, 48 k-points): 33 s (1 k-point for the optics, 102 empty bands) and 17 min (135 empty bands) on 4 vCPUs (AMD EPYC).", "Together these used 76 vCPU-minutes."]}}